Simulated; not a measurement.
{"formula": "Ag2RhV2Se6", "space_group": "P-1", "property": "refractive index and optical absorption", "method": {"name": "r²SCAN by independent particles, moved to HSE06's gap, without excitons, local fields, phonons or spin–orbit coupling", "program": "dft", "known_error": "We have no test on magnets, and in our tests on 54 other crystals with direct gaps over 1.2 eV, it missed the refractive index measured below the gap by 3% on average."}, "notes": ["HSE06 can open a false gap in a magnetic chalcogenide, pnictide or intermetallic compound of V, Cr, Fe, Co or Ni that is really a metal, or make a real gap far too wide: in one of our tests three times the measured one.", "The onsets share the error of HSE06's gap. In our tests on 44 magnetic insulators of 3d metals, HSE06 missed the measured gap, mostly an edge of absorption, by 0.7 eV on average, and was usually too wide.", "Coordinates of k are in the reciprocal axes of the conventional cell.", "The remaining notes are on the crystal's structure and ground state.", "r²SCAN can choose the wrong magnetic order, or give one to a crystal that really has none."], "caution": "Some of these results are doubtful; see the notes after them.", "structure": {"cell": {"a": 6.036, "b": 6.133, "c": 7.757, "alpha": 78.2, "beta": 89.16, "gamma": 63.55}, "sites": [["Ag", "2i", 0.2904, 0.8595, 0.5075], ["Rh", "1a", 0, 0, 0], ["V", "2i", 0.2785, 0.3333, 0.9958], ["Se", "2i", 0.0457, 0.5994, 0.2114], ["Se", "2i", 0.3158, 0.7226, 0.8336], ["Se", "2i", 0.369, 0.9281, 0.189]], "relaxed_in": "r²SCAN", "starting_structure": "a calculated one from the Alexandria database"}, "values": {"refractive_index_at_long_wavelengths": 3.15, "electronic_permittivity": 9.91, "refractive_index_at_589_nm": 3.79, "refractive_index_at_589_nm_by_polarisation": {"nearly perpendicular to the ab plane": 3.29, "at 20° from b": 3.83, "at 47° from a": 4.23}, "birefringence_at_long_wavelengths": 0.287, "birefringence_at_589_nm": 0.935, "abbe_number": null, "onset_of_direct_absorption_at_1_per_μm_eV": 1.48, "onset_above_band_gap_eV": 0.72, "onset_of_direct_absorption_at_10_per_μm_eV": 2.07, "direct_absorption_at_589_nm_per_μm": 11, "efficiency_of_an_ideal_solar_cell_0.5_μm_thick_by_direct_absorption_percent": 12.2}, "ground_state": {"method": "r²SCAN", "program": "dft", "energy_above_hull_meV_per_atom": 41, "magnetic_order": "ferromagnetic"}, "notes_on_the_results": {"notes": ["Every transition is moved up by 0.87 eV, which makes the least direct gap 1.44 eV, as in HSE06. The band gap in HSE06 is 0.75 eV, and without a phonon or the flip of a spin nothing is absorbed between the two.", "The transition across r²SCAN's least direct gap, at a point near k = (0.04, 0.44, 0.61), is weak: its Kane energy 2|p|²/m is 0.05 eV, as a mean over polarisations. The first transition at that point whose mean Kane energy is 1 eV or more lies 1.84 eV higher.", "Some polarisation reaches 1 per μm at 1.44 eV, and at 1.68 eV all of them do, a spread of 0.24 eV. The first polarisation lies at 33° from a and the last at 59° from a, 89° apart.", "Up to 8 eV, the mean ε₂, smoothed by 0.1 eV, has a peak of 12 at 3.9 eV.", "Light of 589 nm lies above the direct gap, so the index there is the real part of a complex one, which we haven't tested and which can change fast with the wavelength. The mean index doesn't rise from 656 nm to 486, where it is 3.80 and 3.63, so it has no Abbe number.", "The mean indices, the absorption, its onsets and the efficiency are from n and k averaged over the three principal polarisations, whose permittivities are the eigenvalues of the complex tensor. The electronic permittivity is the mean of those eigenvalues in the static limit, and so needn't be the mean index squared. At 589 nm the three polarisations have indices of 3.31, 3.89 and 4.16, and coefficients 4πk/λ of 6.4, 11 and 16 per μm. The principal polarisations aren't all linear here, so their indices differ from those of linear ones, which give the birefringence. The onsets that are given for single polarisations are for linear ones, which needn't be these. Where the polarisations differ much, a real film or powder can be far from their mean, depending on its grains' size and orientation.", "Sunlight (AM1.5G) offers 57.4 mA/cm² above the band gap of 0.75 eV, of which a film 500 nm thick on a mirror, with no reflection at its front, absorbs 29.0 by direct transitions. With only the radiative loss of a perfect absorber with that gap, a film's efficiency would be 12.2%. That is as uncertain as the absorption near the edge.", "The shift exceeds the gap that it corrects, so the strength of the absorption near the edge is uncertain. Where that absorption is strong, the index is uncertain too, even at long wavelengths. In a magnet one shift for all transitions is crude, and those within an ion's own shell, which colour many such crystals, are missing.", "The remaining notes are on the crystal's structure and ground state.", "The crystal's relaxation began in space group C2/m with 11 atoms in the primitive cell, and didn't keep that symmetry.", "Without a U, the gap in r²SCAN of a compound with moments on an open d shell can be several times too narrow."]}, "run_times": {"this_property": ["HSE06 single point with band energies (11 atoms, 48 k-points, bands at 8 k-points, spin-polarised): 2.0 min on 16 vCPUs (Intel Xeon).", "PBEsol+U single point (11 atoms, 12 k-points, spin-polarised): 10 s on 4 vCPUs (Intel Xeon).", "PBEsol+U single point, 3 runs (11 atoms, 12 k-points, spin-polarised): 7 to 8 s each on 16 vCPUs (Intel Xeon), summing to 22 s.", "PBEsol+U search for the lowest filling of the orbitals (11 atoms, 12 k-points, spin-polarised, light settings): 48 s on 4 vCPUs (Intel Xeon).", "HSE06 single point with band energies (11 atoms, 48 k-points, bands at 8 k-points, spin-polarised): 16 min on 16 vCPUs (Intel Xeon).", "r²SCAN single point with independent-particle optics, 2 runs (11 atoms, 168 k-points, spin-polarised): 4.9 min (1 k-point for the optics, 32 empty bands) and 1.7 h (63 empty bands, k·p interpolation between the k-points) on 4 vCPUs (Intel Xeon).", "Together these used 12 vCPU-hours."]}}